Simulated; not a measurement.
{"formula": "Pb6(Te2O6)(TeO3)2Br4", "space_group": "C2/m", "property": "elastic stiffness", "method": {"name": "r²SCAN, from the stresses under small strains with the atoms relaxed, at 0 K", "program": "dft", "known_error": "In our tests of r²SCAN on semiconductors and insulators without moments, the bulk modulus was typically 6% from the measured one (167 crystals), and the shear modulus 4%, mostly too high (57)."}, "notes": ["The values leave out spin–orbit coupling.", "The remaining notes are on the crystal's structure and ground state.", "The gap in r²SCAN is typically 20 to 30% too narrow, by our tests.", "With spin–orbit coupling a gap in r²SCAN is usually too narrow, so it needn't be nearer the real one than the gap without."], "caution": "Some of these results are doubtful; see the notes after them.", "values": {"bulk_modulus_GPa": null, "shear_modulus_GPa": null, "young_modulus_GPa": null, "poisson_ratio": null, "elastically_stable": null, "elastic_constants_GPa": null, "density_g_per_cm3": 7.19}, "measured": ["Measured on Pb3(TeO3)2Br2 (monoclinic): density 7.295 g/cm³ (single crystal, calculated from X-ray cell)."], "structure": {"cell": {"a": 17.074, "b": 5.701, "c": 11.133, "beta": 105.06}, "sites": [["Pb", "4i", 0.0253, 0, 0.2002], ["Pb", "4i", 0.2572, 0, 0.208], ["Pb", "4i", 0.3349, 0, 0.6112], ["Te", "4i", 0.1307, 0, 0.5823], ["Te", "4i", 0.3996, 0, 0.9484], ["Br", "4i", 0.182, 0, 0.8989], ["Br", "4i", 0.461, 0, 0.3074], ["O", "4g", 0, 0.287, 0], ["O", "4i", 0.1158, 0, 0.4102], ["O", "8j", 0.1313, 0.2688, 0.184], ["O", "8j", 0.2105, 0.2375, 0.6131]], "relaxed_in": "r²SCAN", "starting_structure": "a measured one from the Crystallography Open Database"}, "ground_state": {"method": "r²SCAN", "program": "dft", "energy_above_hull_meV_per_atom": 0, "magnetic_order": "none"}, "notes_on_the_results": {"notes": ["A strain of about 1% moves atoms by up to 0.18 Å, too far for the stresses to be taken as linear in it, so there are no reliable elastic constants. The crystal is very soft along that motion, or unstable. Atoms of the site O1, counting that element's sites in the structure's order, move furthest, one of them roughly along c, under the strain ε₂ = +1%, ε₄ = −1.5% (x along a and y in the plane of a and b).", "A linear fit to the stresses all the same gives, in GPa, C₁₁ = 60.9, C₁₂ = 24.0, C₁₃ = 26.6, C₂₂ = 85.6, C₂₃ = 27.4, C₃₃ = 92.5, C₄₄ = 9.4, C₅₅ = 17.4, C₆₆ = 6.0, C₁₅ = 9.0, C₂₅ = 2.2, C₃₅ = 18.0, C₄₆ = −9.5 (atoms relaxed under strains of about 1%, x along a and y in the plane of a and b). By those the crystal would be mechanically unstable, but such a fit can't show that it is. These numbers may be far off, and don't count as results."]}, "run_times": {"this_property": ["r²SCAN relaxation in a fixed cell for the elastic constants, 8 runs (26 atoms, 36 k-points): from 24 s (7 steps) to 72 s (10 steps) on 16 vCPUs (AMD EPYC), summing to 5.8 min."]}}